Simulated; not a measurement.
{"formula": "BaIrIn2", "space_group": "Cmcm", "property": "surface energy and work function", "of": {"face": "(0 1 0)", "termination": "Ba, with 2 In at 1.35 Å beneath it as cut"}, "method": {"name": "r²SCAN on a slab", "program": "dft", "known_error": "In our r²SCAN tests, work functions were 0.2 eV too low on average and up to 0.7 (37 faces of 16 crystals), and five elements' mean surface energies within 21% of measurement; compounds' are untested."}, "notes": ["The surface stress is rough: in our test on one face of a metal, it went from 0.8 to 1.9 N/m with the mesh and the thickness.", "The cut breaks 22.2 Ba–In (3.74 Å) and 5.5 Ba–Ir (3.15 Å) bonds per nm², for the two new faces together.", "The slab is bare and stoichiometric. A learned potential (PET-OMat) chose its cut and starting positions, from which r²SCAN relaxed it. A reconstruction may have been missed, and no other thickness was tried.", "The values leave out spin–orbit coupling."], "structure": {"cell": {"a": 4.476, "b": 11.678, "c": 8.054}, "sites": [["Ba", "4c", 0, 0.0513, 0.25], ["Ir", "4c", 0, 0.7816, 0.25], ["In", "8f", 0, 0.3327, 0.0559]], "relaxed_in": "r²SCAN", "starting_structure": "a measured one from the Crystallography Open Database", "slab": {"atoms": 24, "thickness_A": 17.5, "surface_cell": {"a": 4.48, "b": 8.05, "gamma": 90.0}}}, "values": {"surface_energy_J_per_m2": 0.65, "work_function_eV": 1.98, "tensile_surface_stress_averaged_over_directions_N_per_m": 0.7, "outer_atoms_move_out_from_slab_middle_A": {"Ba": -0.11}}, "ground_state": {"method": "r²SCAN", "program": "dft", "energy_above_hull_meV_per_atom": 0, "magnetic_order": "none"}, "run_times": {"this_property": ["The learned potential PET-OMat, first guess at the structure, which DFT may not use (8 atoms): 8 s on 4 vCPUs (Intel Xeon).", "The learned potential PET-OMat, screening and relaxations of candidate slabs, 3 runs (at most 112 atoms): from 26 s (1 face) to 2.5 min (13 faces) on 16 vCPUs (AMD EPYC), summing to 3.6 min.", "r²SCAN relaxation in a fixed cell, 3 runs (cell with vacuum): from 45 s (24 atoms, 45 k-points, 6 steps) to 78 s (40 atoms, 20 k-points, 7 steps) on 16 vCPUs, summing to 3.0 min.", "r²SCAN single point, 6 runs: from 20 s (8 atoms, 1,092 k-points) to 59 s (8 atoms, 1,015 k-points) on 16 vCPUs (AMD EPYC), summing to 3.5 min.", "Together these used 2.7 vCPU-hours.", "These runs were for 3 cuts of its faces together."]}}